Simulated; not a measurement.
{"series": "Ions by the loss of OMe from Si(OMe)2X2, in the gas", "what_changes": "the ligand X", "about": "These values are gathered from the members' own records, and the series may have further members that aren't given here. A pair of members is compared in the methods that have both. The methods disagree on it if two put it in opposite orders, each by more than any stated margin, and it's otherwise too close to tell if one is within that margin. Signs are counted likewise. A percentage is null where the mean size is within the margin. Agreement between methods doesn't show that they're right.", "quantities": [{"quantity": "the threshold at 0 K of dissociative attachment, with the electron on what is lost, in eV", "methods_and_checks": ["A threshold is the least energy that an electron has to bring for the parts at rest, with no barrier or resonance calculated, and a negative one means that the step gives out energy. Single points in PySCF, in a triple-zeta basis with diffuse functions (quadruple zeta for CCSD(T)), on ωB97X-D3(BJ) structures, with a shared spin–orbit shift and, unless the value is vertical, zero-point energy. A member may never have been made. Each ion has the lowest form that any start reached. Other isomers weren't searched for, and may lie lower. Thresholds of attachment aren't checked against measurements."], "members": [{"member": "e⁻ + SiH2(OMe)2 → SiH2(OMe) + OCH3⁻ (X = H)", "ωB97M-V": 3.56, "PBE0-D3(BJ)": 3.35, "r²SCAN-D4": 3.29, "B2GP-PLYP-D3(BJ)": 3.52, "CCSD(T)": 3.57}, {"member": "e⁻ + SiMe2(OMe)2 → SiMe2(OMe) + OCH3⁻ (X = Me)", "ωB97M-V": 3.76, "PBE0-D3(BJ)": 3.5, "r²SCAN-D4": 3.46, "B2GP-PLYP-D3(BJ)": 3.68, "CCSD(T)": 3.73}, {"member": "e⁻ + Si(OH)2(OMe)2 → Si(OH)2(OMe) + OCH3⁻ (X = OH, hydroxo)", "ωB97M-V": 3.87, "PBE0-D3(BJ)": 3.63, "r²SCAN-D4": 3.56, "B2GP-PLYP-D3(BJ)": 3.8, "CCSD(T)": 3.87}], "agreement": {"margin": 0.05, "all methods": {"on_each_member's_sign": {"agree": 3, "disagree": 0}, "on_each_pair's_order": {"agree": 3, "disagree": 0}}, "PBE0-D3(BJ) against ωB97M-V": {"on_each_member's_sign": {"agree": 3, "disagree": 0}, "on_each_pair's_order": {"agree": 3, "disagree": 0}, "mean_difference": -0.237, "mean_absolute_difference_as_percent_of_the_mean_size": 6.3, "mean_absolute_difference_in_changes_between_members_as_percent_of_their_mean_size": 16.1}, "r²SCAN-D4 against ωB97M-V": {"on_each_member's_sign": {"agree": 3, "disagree": 0}, "on_each_pair's_order": {"agree": 3, "disagree": 0}, "mean_difference": -0.293, "mean_absolute_difference_as_percent_of_the_mean_size": 7.9, "mean_absolute_difference_in_changes_between_members_as_percent_of_their_mean_size": 12.9}, "B2GP-PLYP-D3(BJ) against ωB97M-V": {"on_each_member's_sign": {"agree": 3, "disagree": 0}, "on_each_pair's_order": {"agree": 3, "disagree": 0}, "mean_difference": -0.0633, "mean_absolute_difference_as_percent_of_the_mean_size": 1.7, "mean_absolute_difference_in_changes_between_members_as_percent_of_their_mean_size": 12.9}, "CCSD(T) against ωB97M-V": {"on_each_member's_sign": {"agree": 3, "disagree": 0}, "on_each_pair's_order": {"agree": 3, "disagree": 0}, "mean_difference": -0.00667, "mean_absolute_difference_as_percent_of_the_mean_size": 0.4, "mean_absolute_difference_in_changes_between_members_as_percent_of_their_mean_size": 12.9}}}, {"quantity": "the threshold at 0 K of dissociative ionisation, in eV", "methods_and_checks": ["A threshold is the least energy that an electron has to bring for the parts at rest, with no barrier or resonance calculated, and a negative one means that the step gives out energy. Single points in PySCF, in a triple-zeta basis with diffuse functions (quadruple zeta for CCSD(T)), on ωB97X-D3(BJ) structures, with a shared spin–orbit shift and, unless the value is vertical, zero-point energy. A member may never have been made. Each ion has the lowest form that any start reached. Other isomers weren't searched for, and may lie lower. The check that follows covers only the members that are marked as within it. On 16 measured thresholds of dissociative ionisation (of halomethanes, three hydrides and three carbonyls), ωB97M-V is off by a mean of 0.25 eV (2.1%), which passes the limit of 3% that was set beforehand, as do its trends."], "members": [{"member": "e⁻ + SiH2(OMe)2 → SiH2(OMe)⁺ + OCH3 + 2 e⁻ (X = H)", "ωB97M-V": 11.92, "PBE0-D3(BJ)": 11.84, "r²SCAN-D4": 11.85, "B2GP-PLYP-D3(BJ)": 11.95, "CCSD(T)": 12.08}, {"member": "e⁻ + SiMe2(OMe)2 → SiMe2(OMe)⁺ + OCH3 + 2 e⁻ (X = Me)", "ωB97M-V": 11.05, "PBE0-D3(BJ)": 10.91, "r²SCAN-D4": 10.92, "B2GP-PLYP-D3(BJ)": 11.09, "CCSD(T)": 11.27}, {"member": "e⁻ + Si(OH)2(OMe)2 → Si(OH)2(OMe)⁺ + OCH3 + 2 e⁻ (X = OH, hydroxo)", "ωB97M-V": 11.69, "PBE0-D3(BJ)": 11.57, "r²SCAN-D4": 11.56, "B2GP-PLYP-D3(BJ)": 11.71, "CCSD(T)": 11.86}], "agreement": {"margin": 0.05, "all methods": {"on_each_member's_sign": {"agree": 3, "disagree": 0}, "on_each_pair's_order": {"agree": 3, "disagree": 0}}, "PBE0-D3(BJ) against ωB97M-V": {"on_each_member's_sign": {"agree": 3, "disagree": 0}, "on_each_pair's_order": {"agree": 3, "disagree": 0}, "mean_difference": -0.113, "mean_absolute_difference_as_percent_of_the_mean_size": 1.0, "mean_absolute_difference_in_changes_between_members_as_percent_of_their_mean_size": 6.9}, "r²SCAN-D4 against ωB97M-V": {"on_each_member's_sign": {"agree": 3, "disagree": 0}, "on_each_pair's_order": {"agree": 3, "disagree": 0}, "mean_difference": -0.11, "mean_absolute_difference_as_percent_of_the_mean_size": 1.0, "mean_absolute_difference_in_changes_between_members_as_percent_of_their_mean_size": 6.9}, "B2GP-PLYP-D3(BJ) against ωB97M-V": {"on_each_member's_sign": {"agree": 3, "disagree": 0}, "on_each_pair's_order": {"agree": 3, "disagree": 0}, "mean_difference": 0.03, "mean_absolute_difference_as_percent_of_the_mean_size": 0.3, "mean_absolute_difference_in_changes_between_members_as_percent_of_their_mean_size": 2.3}, "CCSD(T) against ωB97M-V": {"on_each_member's_sign": {"agree": 3, "disagree": 0}, "on_each_pair's_order": {"agree": 3, "disagree": 0}, "mean_difference": 0.183, "mean_absolute_difference_as_percent_of_the_mean_size": 1.6, "mean_absolute_difference_in_changes_between_members_as_percent_of_their_mean_size": 6.9}}}, {"quantity": "the threshold at 0 K of dissociative attachment, with the electron on what remains, in eV", "methods_and_checks": ["A threshold is the least energy that an electron has to bring for the parts at rest, with no barrier or resonance calculated, and a negative one means that the step gives out energy. Single points in PySCF, in a triple-zeta basis with diffuse functions (quadruple zeta for CCSD(T)), on ωB97X-D3(BJ) structures, with a shared spin–orbit shift and, unless the value is vertical, zero-point energy. A member may never have been made. Each ion has the lowest form that any start reached. Other isomers weren't searched for, and may lie lower. Thresholds of attachment aren't checked against measurements."], "members": [{"member": "e⁻ + SiH2(OMe)2 → SiH2(OMe)⁻ + OCH3 (X = H)", "ωB97M-V": 3.64, "PBE0-D3(BJ)": 3.51, "r²SCAN-D4": 3.52, "B2GP-PLYP-D3(BJ)": 3.85, "CCSD(T)": 3.8}, {"member": "e⁻ + SiMe2(OMe)2 → SiMe2(OMe)⁻ + OCH3 (X = Me)", "ωB97M-V": 4.19, "PBE0-D3(BJ)": 4.05, "r²SCAN-D4": 4.06, "B2GP-PLYP-D3(BJ)": 4.32, "CCSD(T)": 4.27}, {"member": "e⁻ + Si(OH)2(OMe)2 → Si(OH)2(OMe)⁻ + OCH3 (X = OH, hydroxo)", "ωB97M-V": 3.85, "PBE0-D3(BJ)": 3.76, "r²SCAN-D4": 3.79, "B2GP-PLYP-D3(BJ)": 4.03, "CCSD(T)": 4.02}], "agreement": {"margin": 0.05, "all methods": {"on_each_member's_sign": {"agree": 3, "disagree": 0}, "on_each_pair's_order": {"agree": 3, "disagree": 0}}, "PBE0-D3(BJ) against ωB97M-V": {"on_each_member's_sign": {"agree": 3, "disagree": 0}, "on_each_pair's_order": {"agree": 3, "disagree": 0}, "mean_difference": -0.12, "mean_absolute_difference_as_percent_of_the_mean_size": 3.1, "mean_absolute_difference_in_changes_between_members_as_percent_of_their_mean_size": 9.1}, "r²SCAN-D4 against ωB97M-V": {"on_each_member's_sign": {"agree": 3, "disagree": 0}, "on_each_pair's_order": {"agree": 3, "disagree": 0}, "mean_difference": -0.103, "mean_absolute_difference_as_percent_of_the_mean_size": 2.7, "mean_absolute_difference_in_changes_between_members_as_percent_of_their_mean_size": 12.7}, "B2GP-PLYP-D3(BJ) against ωB97M-V": {"on_each_member's_sign": {"agree": 3, "disagree": 0}, "on_each_pair's_order": {"agree": 3, "disagree": 0}, "mean_difference": 0.173, "mean_absolute_difference_as_percent_of_the_mean_size": 4.5, "mean_absolute_difference_in_changes_between_members_as_percent_of_their_mean_size": 14.5}, "CCSD(T) against ωB97M-V": {"on_each_member's_sign": {"agree": 3, "disagree": 0}, "on_each_pair's_order": {"agree": 3, "disagree": 0}, "mean_difference": 0.137, "mean_absolute_difference_as_percent_of_the_mean_size": 3.5, "mean_absolute_difference_in_changes_between_members_as_percent_of_their_mean_size": 16.4}}}]}